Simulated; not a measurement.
{"formula": "Hf3O3N2", "space_group": "Cmcm", "property": "lattice thermal conductivity", "of": {"temperature_K": 300}, "method": {"name": "the phonons' Boltzmann equation with three-phonon, four-phonon and isotope scattering, and wave-like tunnelling between branches, on forces from r²SCAN", "program": "The DFT code, phono3py 4.13 and FourPhonon 1.3, with our own scripts for the force constants", "known_error": "In our test of r²SCAN near 300 K on 44 crystals that are bonded in three dimensions, it lay typically 13% above single crystals' measured values and 50% above polycrystals', and one in ten was off by a factor of 2."}, "notes": ["The crystal is taken as perfectly ordered, and any mixing of its elements on one kind of site, as in a solid solution, would usually lower the conductivity, and greatly if their masses differ widely.", "The conductivity is a mean over directions, for the perfect lattice as it is at 0 K, whether or not that survives to this temperature.", "The force constants were fitted to the forces in 86 randomly displaced supercells, with Born charges found by perturbation theory with r²SCAN.", "The strongest bonds set the cubic forces' share, which says little of a loosely held atom.", "The carriers' medians are weighted by the heat that each mode carries, and that of the free path needn't be the product of the other two. These medians follow whichever modes still carry the heat, so more scattering can raise them.", "Branches are counted from the lowest at each wavevector.", "The phonons' mesh has 550 wavevectors, and a listed mode's share of the heat is that of all its equivalent wavevectors together. The modes nearest Γ also stand for the longer waves that the mesh misses, so their shares, and those of the lowest frequencies, depend on the mesh.", "Tunnelling between branches is in the conductivity, and is left out of the shares of the heat and of the medians.", "The grains' walls are taken to scatter every phonon. The values by axis within one grain have the bulk crystal's tunnelling.", "An element's sites are numbered in the order in which the structure lists them.", "Wavevectors q are in the reciprocal axes of the conventional cell. After ≡ comes the shortest equivalent one.", "The values leave out spin–orbit coupling.", "The remaining notes are on the crystal's structure and ground state.", "The gap in r²SCAN is typically 20 to 30% too narrow, by our tests."], "caution": "The crystal's structure or ground state is in some doubt; see the notes after the results.", "structure": {"cell": {"a": 4.031, "b": 10.51, "c": 10.535}, "sites": [["Hf", "4c", 0, 0.1918, 0.25], ["Hf", "8f", 0, 0.1438, 0.5571], ["O", "4c", 0, 0.7519, 0.25], ["O", "8f", 0, 0.0436, 0.116], ["N", "8f", 0, 0.3008, 0.0789]], "relaxed_in": "r²SCAN", "starting_structure": "a calculated one from the Materials Project"}, "values": {"conductivity_W_per_m_K": 16, "conductivity_by_axis_W_per_m_K": {"a": 17, "b": 12, "c": 18}, "isotopically_pure_conductivity_W_per_m_K": 16, "conductivity_in_100_nm_grains_W_per_m_K": 7.8, "conductivity_by_axis_within_one_100_nm_grain_W_per_m_K": {"a": 8.8, "b": 5.3, "c": 9.2}, "frequency_below_which_heat_is_carried_in_100_nm_grains_cm-1": {"50%": 88, "90%": 221}, "percent_of_heat_by_the_lowest_three_branches_in_100_nm_grains": 47, "lattice_thermal_diffusivity_mm2_per_s": 7.0, "isochoric_heat_capacity_MJ_per_m3_K": 2.24, "heat_carriers": {"median_free_path_nm": 100, "median_speed_km_per_s": 2.8, "median_lifetime_ps": 30, "percent_of_heat_capacity_that_carries_half_the_heat": 0.89}, "frequency_below_which_heat_is_carried_cm-1": {"50%": 59, "90%": 167}, "percent_of_heat_by_frequency_cm-1": {"0 to 25": 11, "25 to 50": 30, "50 to 75": 22, "75 to 100": 13, "100 to 125": 6, "125 to 150": 4, "150 to 175": 5, "175 to 200": 2, "200 to 225": 2, "over 225": 5}, "percent_of_heat_by_branch": {"1": 30, "2": 22, "3": 18, "4": 5, "5": 5, "6": 1, "7 to 48": 19}, "modes_that_carry_the_most_heat": [{"branch": 1, "at": "q = (1/11, 0, 0)", "equivalent_wavevectors": 2, "frequency_cm-1": 16, "speed_km_per_s": 2.3, "lifetime_ps": 740, "percent_of_heat": 3.6}, {"branch": 1, "at": "q = (0, 1/5, 1/5)", "equivalent_wavevectors": 4, "frequency_cm-1": 26, "speed_km_per_s": 3.1, "lifetime_ps": 260, "percent_of_heat": 3.4}, {"branch": 1, "at": "q = (0, 1/5, 0)", "equivalent_wavevectors": 2, "frequency_cm-1": 13, "speed_km_per_s": 2.0, "lifetime_ps": 1000, "percent_of_heat": 3.3}, {"branch": 2, "at": "q = (1/11, 1/5, 1/5)", "equivalent_wavevectors": 8, "frequency_cm-1": 38, "speed_km_per_s": 3.3, "lifetime_ps": 110, "percent_of_heat": 3.1}, {"branch": 2, "at": "q = (0, 0, 1/5)", "equivalent_wavevectors": 2, "frequency_cm-1": 22, "speed_km_per_s": 3.4, "lifetime_ps": 310, "percent_of_heat": 2.8}, {"branch": 2, "at": "q = (1/11, 0, 0)", "equivalent_wavevectors": 2, "frequency_cm-1": 26, "speed_km_per_s": 3.3, "lifetime_ps": 230, "percent_of_heat": 2.3}, {"branch": 2, "at": "q = (0, 1/5, 1/5)", "equivalent_wavevectors": 4, "frequency_cm-1": 32, "speed_km_per_s": 3.4, "lifetime_ps": 150, "percent_of_heat": 2.3}, {"branch": 3, "at": "q = (0, 1/5, 0)", "equivalent_wavevectors": 2, "frequency_cm-1": 38, "speed_km_per_s": 6.0, "lifetime_ps": 83, "percent_of_heat": 2.2}], "heat_capacity_weighted_anharmonic_linewidth_percent_of_frequency": 1.4, "cubic_forces_at_classical_thermal_displacements_percent_of_harmonic": 12, "four_phonon_percent_of_heat_carrying_phonons_scattering": 5, "tunnelling_percent_of_conductivity": 2}, "ground_state": {"method": "r²SCAN", "program": "dft", "energy_above_hull_meV_per_atom": 25, "magnetic_order": "none"}, "notes_on_the_results": {"notes": ["The conductivity would be 5% higher without four-phonon scattering, and unchanged in the relaxation-time approximation.", "Our own correction for the longest sound waves, which phono3py's mesh samples poorly, gives 14% of the conductivity.", "Tunnelling isn't calculated again for the mean values without four-phonon scattering, with one isotope of each element and in grains, but is held at 0.32 W/(m K).", "By the fitted force constants, the lowest optical mode at Γ is 88 cm⁻¹, moving the atoms mostly along b, with 91% of its kinetic energy on Hf (91% on Hf2); and the lowest mode of the waves that double the cell, at the zone-boundary point q = (1, 0, 0) ≡ (0, 1, 0), is 44 cm⁻¹, moving the atoms mostly along a, with 92% of its kinetic energy on Hf (58% on Hf2 and 34% on Hf1).", "A separate calculation of its harmonic spectrum, by frozen waves, found no imaginary mode at its own wavevectors.", "The remaining notes are on the crystal's structure and ground state.", "The crystal lies 25 meV per atom above another structure of this formula, one from our own calculations in space group Cmc2_1."]}, "run_times": {"this_property": ["Drawing of randomly displaced supercells: 2 s on 4 vCPUs (AMD EPYC).", "r²SCAN single point, 16 runs: from 25 s (64 atoms, 3 k-points) to 36 s (48 atoms, 2×2×2 k-mesh) on 4 vCPUs (AMD EPYC), summing to 8.1 min.", "r²SCAN single point, 74 runs: from 14 s (48 atoms, 9 k-points) to 60 s (80 atoms, 12 k-points) on 16 vCPUs (AMD EPYC), summing to 27 min.", "r²SCAN DFPT permittivity and Born charges with their ground state (16 atoms, 48 k-points, further k-points of its own for the field's response): 32 s on 16 vCPUs (AMD EPYC).", "phono3py and FourPhonon, phonon Boltzmann transport with three-phonon scattering and randomly sampled four-phonon processes, after a fit of force constants to given forces (16 atoms, 550 three-phonon q-points): 3.2 min on 16 vCPUs (AMD EPYC).", "Together these used 8.8 vCPU-hours."]}}